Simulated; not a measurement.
{"formula": "La4BBrCl4", "space_group": "C2/m", "property": "orbital make-up of the electronic states", "method": {"name": "r²SCAN+rVV10, with Löwdin's projections of the states", "program": "our DFT code", "known_error": "In our tests on 61 crystals, our DFT code and VASP agreed within 0.05 eV on a centre and 1 point on a share nine times in ten, but another choice of orbitals often changes a share by 10 to 60% of itself, and typically moves a centre by 0.1 eV, or by 0.3 for an early metal's d and 0.7 for a metal's p."}, "notes": ["Our DFT code projects the states on free atoms' orbitals, made orthogonal by Löwdin's method, and our own script averages over energy, so counts and shares are approximate.", "A shell's centre is the mean energy of the middle 80% of its filled states, over all its element's atoms, and its marks are the means around their 10% and 90% points. Its count includes its share of the bonds, so a formally empty shell has one too.", "Energies are from the Fermi level, and states are counted down to −12 eV, or −17 for La 5d, B 2p, Br 4p and Cl 3p. A shell may have gaps between its marks, so its centre is a mean and needn't be a level. Weight in a distant band can pull a mark far out, and the centre too.", "Densities of states are of both spins, and are converged to about 5%, except beside narrow peaks and in dips. Those at the Fermi level are averaged over about 0.1 eV, so beside a steep edge they take in its tail.", "The rest of the states lies in shells that aren't named, such as most elements' outer s, or in no orbital, as between the atoms. Most metals' empty p shells aren't projected on, so their neighbours' counts and shares take in part of that weight.", "The d shell of La is wide enough to take in part of the neighbours' states, so its weight in the filled states and at the Fermi level can be too high.", "The f shell of La is empty in the free atom, so its count is mixed in from other states, and its weight in the filled states and at the Fermi level depends much on the projection.", "These states are calculated without spin–orbit coupling, which would split Br 4p."], "values": {"filled_shells": {"La 5d": {"electrons_per_atom": 1.9, "centre_eV": -2.62, "lower_mark_eV": -6.4, "upper_mark_eV": -0.2}, "La 4f": {"electrons_per_atom": 0.1, "centre_eV": -2.78, "lower_mark_eV": -5.9, "upper_mark_eV": -0.3}, "B 2p": {"electrons_per_atom": 2.4, "centre_eV": -1.0, "lower_mark_eV": -1.4, "upper_mark_eV": -0.7}, "Br 4p": {"electrons_per_atom": 5.3, "centre_eV": -5.1, "lower_mark_eV": -5.8, "upper_mark_eV": -4.6}, "Cl 3p": {"electrons_per_atom": 5.3, "centre_eV": -5.91, "lower_mark_eV": -6.6, "upper_mark_eV": -5.3}}, "states_at_the_fermi_level_per_eV_per_atom": 0.46, "mean_states_per_eV_per_atom_in_ranges_from_the_fermi_level": {"−1.5 to 0 eV": 0.52, "−0.3 to 0 eV": 0.4, "0 to 0.3 eV": 0.45, "0 to 1.5 eV": 0.78}, "shares_at_the_fermi_level_percent": {"La 5d": 84, "La 4f": 6, "Cl 3p": 3, "B 2p": 2, "Br 4p": 2, "the rest": 3}, "states_at_the_fermi_level_per_eV_per_atom_of_its_element": {"La 5d": 0.97, "La 4f": 0.074, "B 2p": 0.098, "Br 4p": 0.071, "Cl 3p": 0.031}}, "structure": {"cell": {"a": 18.158, "b": 4.132, "c": 8.462, "beta": 109.19}, "sites": [["La", "4i", 0.156, 0, 0.1028], ["La", "4i", 0.5037, 0, 0.2204], ["B", "2a", 0, 0, 0], ["Br", "2c", 0, 0, 0.5], ["Cl", "4i", 0.3321, 0, 0.1399], ["Cl", "4i", 0.3251, 0, 0.6478]], "relaxed_in": "r²SCAN+rVV10", "starting_structure": "a calculated one from the Open Quantum Materials Database"}, "ground_state": {"method": "r²SCAN+rVV10", "program": "our DFT code", "energy_above_hull_meV_per_atom": 39, "magnetic_order": "none"}, "notes_on_the_results": {"notes": ["Within 1.5 eV of the Fermi level the density of states, per eV and atom and averaged over about 0.1 eV, is highest (3.64) at the upper end of that range. Within 1.5 eV of the Fermi level it is lowest (0.12) at +0.50 eV."]}, "run_times": {"this_property": ["Our DFT code, r²SCAN+rVV10 single point with density of states (10 atoms, 405 k-points, 2,304-point k-mesh for the density of states): 1.7 min on 16 vCPUs (Intel Xeon)."]}}